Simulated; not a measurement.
{"reaction": "ZnH2 → Zn + H2", "what": "Reductive elimination of H–H from zinc dihydride, in the gas", "about": "Each species is calculated as one uncharged molecule in vacuum, in its lowest form found, whatever its form in a real solid, liquid or vapour. Molecules are chosen to fill series, and some have never been made.", "series": ["Reductive elimination of H–H from MH2, in the gas", "Reductive elimination of H–X from ZnHX, in the gas"], "method": {"program": "The DFT code, in Gaussian basis sets, with all electrons and scalar relativity (X2C).", "structures": "Shapes, conformers and spins were searched with the learned potential OrbMol-v2. The lowest few of each spin were then relaxed in PBE0-D3(BJ), which also gave the harmonic vibrations. That used x2c-TZVPPall on C and H, and the energies' basis on other atoms.", "energies": "Single points on those structures, each with a search for lower electronic states, in x2c-TZVPPall (quadruple zeta from K on) with added diffuse functions, and with no counterpoise correction. Open shells are unrestricted, and so is a singlet where that lowers it. Each species has the spin that is lowest in ωB97M-V, which is the main method. ωB97M(2) is a double hybrid.", "CCSD(T)": "On restricted Hartree–Fock orbitals, in x2c-TZVPPall, plus MP2's change on going to x2c-QZVPPall with added diffuse functions. Hf to Hg instead have cc-pwCVTZ-PP and cc-pwCVQZ-PP, with core potentials. The valence is correlated, with any shells just under it, and the rest is frozen. It isn't extrapolated to a complete basis.", "thermal_terms": "An ideal gas at 1 bar, of rigid rotors with PBE0-D3(BJ)'s unscaled harmonic vibrations. The entropy of modes under about 100 cm⁻¹ is damped by Grimme's formula. Only one conformer counts, so entropies and free energies of floppy molecules are rough. All the methods share these terms, and the spin–orbit shift.", "charges_and_bond_orders": "Intrinsic charges and spin populations come from the DFT code's own form of intrinsic atomic orbitals, and bond orders are Wiberg–Mayer indices in similar orbitals.", "spin_orbit_coupling": "Only degenerate radicals' first-order lowering is counted, from their PBE0 orbitals, or for a free atom from the DFT code's built-in PBE atom."}, "check_against_measurements": "This reaction counts as unchecked, as the check had too few cases like it. On 16 measured enthalpies of reductive elimination (of H2, CH4, SiH4 or a halogen, mostly from groups 13 and 14), ωB97M-V is off by a mean of 11 kJ/mol (3.7%), and passes the marks that were set beforehand.", "check_of_the_search": "Of 139 random reactions that were searched again, with 2.5 times the effort and other random starts, 0 of 263 species and 2 of 32 saddles came out over 4 kJ/mol lower. The largest fall in a barrier was 41 kJ/mol (13%). The reaction enthalpies moved by a mean of 0.1 kJ/mol (0.04%). That leaves out 1 whose repeat hadn't ended.", "doubts": ["Some of these results are doubtful; see the notes after them."], "products_less_reactants": {"enthalpy_at_298_K_kJ_per_mol": {"ωB97M-V": -6.3, "PBE0-D3(BJ)": -6.5, "r²SCAN-D4": 5.0, "ωB97M(2)": -7.1, "CCSD(T)": -8.4}, "agreement": "The 5 values disagree on its sign. They span 13 kJ/mol, or 212% of ωB97M-V's.", "its_parts_kJ_per_mol": {"ωB97M-V electronic energy": -7.0, "spin–orbit shift": 0.0, "PBE0-D3(BJ) zero-point energy": -4.9, "heating to 298 K": 5.5}, "PBE0-D3(BJ)_entropy_at_298_K_J_per_mol_K": 91, "ωB97M-V_Gibbs_energy_at_1_bar_kJ_per_mol": {"298 K": -33, "500 K": -52, "700 K": -72}, "D3(BJ)_dispersion's_part_of_PBE0's_value_kJ_per_mol": 1.4}, "barrier": {"path": "One step, in the reactant's spin, in which a hydrogen moves from the centre to the ligand, which leaves. No other mechanism was searched, and one may be faster.", "search": "It's the lowest found in 16 tries with the learned potential OrbMol-v2, refined in PBE0-D3(BJ). It was followed downhill to both sides in PBE0-D3(BJ) too.", "check_against_measurements": "This reaction counts as unchecked, as the check had too few cases like it. A check on 9 measured activation energies (of β-hydride elimination from alkyls of B, Al and Ga, and of the decay of SiH4, Si2H6 and GeH4) missed its marks, as only 5 gave a saddle in PBE0. With ωB97M-V added for such saddles, 9 of the same cases give one, and ωB97M-V is off by a mean of 10 kJ/mol (6.3%), and most on Si2H6, whose saddle lies under its products. Its changes between like molecules are 83% off, and too few are clear for a verdict.", "from_the_separate_reactants_to_the_saddle_without_tunnelling": {"enthalpy_at_298_K_kJ_per_mol": {"ωB97M-V": 335.6, "PBE0-D3(BJ)": 312.2, "r²SCAN-D4": 303.7, "ωB97M(2)": 338.8}, "agreement": "The 4 values agree on its sign. They span 35 kJ/mol, or 10% of ωB97M-V's.", "no_value": {"CCSD(T)": "A species has opposed spins, which this run wasn't set up to hold."}, "its_parts_kJ_per_mol": {"ωB97M-V electronic energy": 353.4, "spin–orbit shift": 0.0, "PBE0-D3(BJ) zero-point energy": -19.0, "heating to 298 K": 1.1}, "PBE0-D3(BJ)_entropy_at_298_K_J_per_mol_K": 21, "ωB97M-V_Gibbs_energy_at_1_bar_kJ_per_mol": {"298 K": 329, "500 K": 325, "700 K": 321}, "D3(BJ)_dispersion's_part_of_PBE0's_value_kJ_per_mol": -0.1}, "saddle_in_PBE0-D3(BJ)": {"imaginary_wavenumber_cm⁻¹": 899, "breaking": [{"bond": "Zn–H", "length_Å": 1.804, "order": 0.14}, {"bond": "Zn–H", "length_Å": 1.614, "order": 0.5}], "forming": [{"bond": "H–H", "length_Å": 1.639, "order": 0.34}], "moving_hydrogen's_intrinsic_charge_e": -0.27, "centre's_intrinsic_charge_e": 0.72, "atoms_Å": "Zn 0.000 0.000 0.000; H 0.047 -0.612 1.493; H -1.481 -0.464 0.920"}}, "rates": {"method": "Transition-state theory for this one path, with no tunnelling or recrossing. It's capped where the step or its reverse would outrun the collisions of hard spheres 5 Å across. It's the forward rate alone, in the high-pressure limit, so a small molecule at a reactor's pressure can be far slower, and a surface far faster. The rates aren't checked against measurements, and an error of 10 kJ/mol changes one 8-fold at 300 °C. The methods share their entropies, whose error can be tenfold too, and isn't in the spread.", "200 °C": {"log10_of_the_rate_per_s": {"ωB97M-V": -23.0, "PBE0-D3(BJ)": -20.4, "r²SCAN-D4": -19.4, "ωB97M(2)": -23.3}, "spread_across_methods_in_powers_of_ten": 3.9, "in_ωB97M-V": {"set_by": "the saddle", "ΔH_kJ_per_mol": 336, "log10_of_the_prefactor_of_exp(−ΔH/RT)_per_s": 14.1}}, "300 °C": {"log10_of_the_rate_per_s": {"ωB97M-V": -16.4, "PBE0-D3(BJ)": -14.3, "r²SCAN-D4": -13.5, "ωB97M(2)": -16.7}, "spread_across_methods_in_powers_of_ten": 3.2, "in_ωB97M-V": {"set_by": "the saddle", "ΔH_kJ_per_mol": 335, "log10_of_the_prefactor_of_exp(−ΔH/RT)_per_s": 14.2}}, "400 °C": {"log10_of_the_rate_per_s": {"ωB97M-V": -11.8, "PBE0-D3(BJ)": -10.0, "r²SCAN-D4": -9.3, "ωB97M(2)": -12.1}, "spread_across_methods_in_powers_of_ten": 2.7, "in_ωB97M-V": {"set_by": "the saddle", "ΔH_kJ_per_mol": 335, "log10_of_the_prefactor_of_exp(−ΔH/RT)_per_s": 14.2}}}, "species": [{"species": "ZnH2", "name": "zinc dihydride", "formula": "H2Zn", "spin": "singlet", "starts_relaxed": {"by the learned potential": 8, "by DFT, until clearly higher": 3}, "in_PBE0-D3(BJ)": {"bonds_to_the_centre": [{"ligand": "H", "count": 2, "distances_Å": {"Zn–H": 1.527}, "bond_order": 0.51, "relaxed_force_constant_N_per_m": 222, "ligand's_intrinsic_charge_e": -0.51}], "angles_degrees": {"H–Zn–H": [180]}, "centre's_charge_e": {"intrinsic": 1.02, "Bader": 0.73}, "dipole_moment_D": 0.0, "highest_filled_level_eV": -8.05, "orbital_gap_eV": 7.32, "zero_point_energy_kJ_per_mol": 31.2, "entropy_at_298_K_J_per_mol_K": 201, "strongest_harmonic_infrared_bands_[cm⁻¹,km/mol]": [[662, 300], [1944, 315]], "atoms_Å": "Zn 0.000 0.000 0.000; H 1.428 -0.131 0.524; H -1.428 0.131 -0.524"}}, {"species": "Zn", "name": "zinc atom", "formula": "Zn", "spin": "singlet", "spins_tried": ["singlet", "triplet"], "in_PBE0-D3(BJ)": {"dipole_moment_D": 0.0, "highest_filled_level_eV": -6.69, "orbital_gap_eV": 6.14, "zero_point_energy_kJ_per_mol": 0.0, "entropy_at_298_K_J_per_mol_K": 161, "atoms_Å": "Zn 0.000 0.000 0.000"}}, {"species": "H2", "name": "hydrogen", "formula": "H2", "smiles": "[H][H]", "spin": "singlet"}], "notes_on_the_results": {"doubts": ["In ωB97M-V, the saddle is a mixture of spins (⟨S²⟩ is 1.00, against 0.00 for a pure singlet), and its energy isn't corrected for that.", "The DFT code warned of the saddle in CCSD(T) (excited root, other roots), so that method's value is less sure."]}, "run_times": ["search over shapes, conformers and spins, with the learned potential OrbMol-v2, 2 runs (2 to 3 atoms): 10 to 14 s each on 4 vCPUs (AMD EPYC).", "PBE0-D3(BJ) relaxations and vibrations, in the DFT code, 3 runs (1 to 3 atoms): 3 to 23 s each on 4 vCPUs (AMD EPYC).", "single points in four functionals, with PBE0's charges and bond orders, in the DFT code, 4 runs (1 to 3 atoms): 10 to 41 s each on 4 vCPUs (AMD EPYC).", "CCSD(T) in a triple-zeta basis, and MP2 in a quadruple-zeta one, in the DFT code, 4 runs (1 to 3 atoms): 3 to 11 s each on 4 vCPUs (AMD EPYC).", "search for the saddle point, with the learned potential OrbMol-v2 (3 atoms): 33 s on 4 vCPUs (AMD EPYC).", "PBE0-D3(BJ) saddle search and vibrations, in the DFT code (3 atoms): 133 s on 4 vCPUs (AMD EPYC)."]}